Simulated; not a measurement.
{"film": "Ni", "face": "Ni(111)", "precursor": "Ni(acac)2", "co_reactants": ["CH3CH(CH3)OH"], "abbreviations": {"Hacac": "acetylacetone (enol), C5H8O2", "acac": "acetylacetonate, C5H7O2"}, "about": "A calculated cycle of thermal atomic layer deposition (ALD), in growth on one face of the film itself, so it says nothing of nucleation on another material. Its values are calculated, and use a measurement only where they say so. The precursor and the process may never have been tried, and volatility wasn't calculated. * marks an adsorbed species, (g) a gas and (s) a solid. Formulas show which atoms are joined, and no multiple bonds.", "caveat": "In rev-vdW-DF2's tests of this slab with Cl, CO and an adatom, a finer k-mesh than the energies' moved an energy of adsorption by up to 0.01 eV (0.8%), a wider cell (where the site was the same) by 0.007 eV (0.4%), and more held layers by 0.01 eV (0.6%), where the percentages are of those energies' mean size. r²SCAN+rVV10 makes the clean slab a stronger magnet than rev-vdW-DF2 does (0.81 μB an atom against 0.65), and can stand apart on it: counted from CH₄ and H₂, it puts a C atom 0.48 eV higher, against at most 0.13 on the pure metals without spin.", "series": ["Thermal ALD on Ni(111) with CH3CH(CH3)OH, in which the metal's precursor changes", "Thermal ALD on Ni(111) from Ni(acac)2, in which the co-reactant changes", "Thermal ALD from Ni(acac)2 and CH3CH(CH3)OH, in which the film or its face changes"], "conditions": "Ni(acac)2 at 10 Pa for 2 s, then CH3CH(CH3)OH at 100 Pa for 10 s, each followed by 5 s in vacuum.", "method": {"slab": "The slab was cut from the crystal at rev-vdW-DF2's lattice (a = 3.497 Å), and is 6.1 Å thick, with its lowest 50% of atoms held. It's a magnet in rev-vdW-DF2, with up to 0.7 μB on an atom, and the learned potentials that proposed its structures take no spin.", "dft": "Plane-wave PAW DFT in our DFT code. Each adsorbed fragment and each step was calculated alone on a slab about 11 to 14 Å wide. Learned potentials proposed poses and paths, and rev-vdW-DF2 gave the structures and the adsorbates' harmonic vibrations. r²SCAN+rVV10, optB88-vdW and RPBE are single points on those. optB88-vdW is close kin to rev-vdW-DF2, so their agreement shows little. RPBE has no dispersion, and can leave a molecule unbound on those structures, which acts as a false barrier to its landing, so its kinetics means little for bulky precursors.", "network": "The steps were listed by rule: the loss of each ligand, the scissions of small fragments, chosen transfers of H and of ligands, and the ways to volatile products. A step outside that list may be faster. A metal complex or silane that any of our cycles doses is taken only in the pose in which it lands, even where a step makes it on the face. Some have a form that is lower by 0.2 to about 2 eV, so such a step can be far too slow. A larger ligand breaks down only by the one or two routes that a rough search with the learned potential PET-MAD found easiest, and takes H in one order. That choice matters: for one Ru precursor, adding other cycles' carbon fragments cut the growth 7 to 600 times, and the precursor's own deposition thousands of times.", "rates": "Harmonic transition-state theory, on the adsorbates' own modes less a saddle's lowest, with those under 50 cm⁻¹ raised to that, and ideal gases with their full entropy. There's no tunnelling, and equivalent paths count once. Diffusion and a molecule's landing in its adsorbed state are assumed to have no barrier. An atom joins or leaves a solid, with no barrier, as a bare adatom. On a flat face a lone one usually lies well above the solid, so the last ligand may leave more easily at a real step or island. A metal atom can also do so with one of the face's O, as at a kink, and in a further run with one halogen. Either can give etching, which may or may not be real. Where DFT's layers of a compound film's own elements, or of Al or Zn, gather into islands, atoms also pass straight between those and the solids, which can speed etching as well as growth, though a step's values are a lone adatom's. Other atoms first have to leave theirs.", "simulation": "Our own mean-field rate equations, with 15 sites a nm² and nothing fitted to measurements, ran from the clean face for up to 100 cycles. Residues can go on building up for thousands, so even a growth that isn't marked as still changing may later fall, or stop. By-products never return, one with a metal, Si or B but no C or H leaves no faster than its vapour pressure in that functional allows (where it isn't also a reactant, and the calculated solids and 100 Pa of O2 can make it up; RPBE's is often many powers of ten above the others', and can give false etching), and the face keeps its structure. In a cycle, residues stay on top and block the face, and a solid that their chemical potentials favour is only noted. The precursor was also run by itself, on the steps that all its cycles on this face share, and once more with its metal's carbides, nitrides, oxides and phosphides free to grow and one atomic layer of the film within reach. Any carbon of its own can also become graphite, with no barrier, in a third such run, and in no other. In those three its own O, and its N except on a nitride, are crowded as its other fragments are. No other solid has a surface of its own, so the model can miss the growth of an oxide that ends a real window. The cycles ended sooner only where they repeated exactly, or were very slow to integrate. Any others are marked as still changing if their deposit varied by over 5% plus 0.005 atoms a nm² in the last 30, unless they swing. A swing's mean can depend on the time steps. Bare foreign adatoms that are under 1e-20 a site name no solid, unless the face also holds islands of them, or bare carbon chains.", "crowding": "A fragment's binding weakens as in DFT's layers of it, or of one with the same two or more atoms other than H, and steeply beyond the densest, which a small cell can make too sharp for a large ligand. Any other, and NH3, is raised by the layer's spreading pressure times its van der Waals footprint, and if it's volatile by at most its binding. Any attraction in DFT's layers is left out, unless single atoms gather into islands. A gas with a calculated vapour pressure counts as volatile above 1e-4 Pa, a sharp switch that can itself start or stop the growth. Only this cycle's own layers lend their curves, so another cycle on this face may crowd the same fragment differently. A molecule that may lie on top of the layer takes almost no room, so one that evaporates slowly can pile up past a layer. A metal complex's saddle is raised as its reactants are, and any other by the mean of its two sides. There are no hydrogen bonds between unlike species, so NH3 and H2O are hindered too much. In 5678 of our rev-vdW-DF2 calculations of a fragment or a saddle in a layer of another, made after this rule was chosen, the mean rise was 0.52 eV, and 0.80 eV by this rule, whose mean error was 0.50 eV (77% of the rises' mean size). 40% of those layers were of O, CO, Cl or F, and 75% on pure metals. A full layer can jam, since a step's products need their whole size in it, which can give a false lack of growth. Growth can be very sensitive to those sizes: making one residue 7% smaller cut one cycle's a hundredfold, and giving fragments that differ only in H their own sizes, in place of one, moved some onsets by over 200 K, in several functionals alike. The model also assumes that H crowds only H, that bare metal atoms crowd only each other, that a co-reactant's own O, N, halogen, Si, B, Al or Zn species crowd only each other (but for O beside a halide or oxide precursor), and that all the rest crowd each other. In DFT's layers those groups do crowd each other. The assumption stands in for a real layer's defects and for reactions on top of it, so the groups' amounts can add up to more than a real face holds. One further run has a single group. Where a layer was calculated in two cells, and its lone fragment binds more strongly in the wider one than in the narrower, that gain is left out, as is any smaller repulsion."}, "checks_against_measurements": ["This model missed our pass mark against published processes (70% of each outcome right, and temperatures within 50 K, better than guessing their median and 75% in order). So did an earlier version, whose cases guided its changes. It ran at its own doses, on flat faces, and is fitted to no case, but wasn't built blind to any. Growth counted, self-limited or not, at any temperature that the paper tried, unless one foreign solid stayed favoured. The figures are rev-vdW-DF2's. Its new cases are too few for a pass. Of 6 processes that grew the metal, it grew it in 3, but all of those are just old cases with one more dose. In 6 that grew an oxide or a nitride, it grew no metal, but nothing else either. For 7 precursors, its temperatures of decomposition were a mean 219 K from the published ones (42% of the absolute temperature; +162 K with its sign), or 120 K (23%; +40 K) if their carbon can become graphite, against 85 K for guessing their median. Many of the published ones are only upper bounds, and one is disputed. On the old cases, which are no test of the changes, it grew the metal in 19 of the 24 that did (RPBE in 4, and rev-vdW-DF2 in 2 if every adsorbate crowds every other), and wrongly in 3 of the 11 that didn't. It was off by 78 K (16%; +58 K) in 18 lowest reported temperatures of growth, against 47 K for guessing, and by 267 K (50%; +255 K) in 8 of decomposition, or 126 K (24%; +37 K) with graphite, against 86 K. Temperatures outside 50 to 650 °C count as those ends, and without graphite 9 of the 15 precursors didn't decompose below 650 °C. Most of the processes that grew the metal burn the ligands of Ru, Rh or Ir, and none confirms the model's growth from a chloride, or of a silicide or an aluminide.", "The model also missed our pass mark on published processes for Co, Cu, Ni, Pt, W and four nitrides, with no silicide or aluminide among them. They were listed beforehand, but the model was then changed after runs on closely related cycles, and a few weren't calculated. In rev-vdW-DF2 it grew the metal in 13 of 15 that did (7 if every adsorbate crowds every other, and 4 in RPBE), though two of those were only a Cu precursor's own decomposition. The count stayed at 13 until more of nitrogen's steps were added, which made it 14, but that came after these results had been seen, so the gain is no test. It grew the metal in just 2 of 12 more that had been set aside as poorer tests. It grew a conducting nitride in 2 of 10 that did, and only from 450 °C. Of 28 that gave an oxide, another nitride or nothing, it wrongly grew the conductor in 11 (4 with that crowding), and nothing in 14. With O₂ or O₃ as the only co-reactant, all 12 processes of Co, Cu, Ni and W really gave oxides, but it gave the metal in 7. It was off by a mean 122 K (23% of the absolute temperature; +89 K with its sign) in 11 lowest reported temperatures of growth, most of all on the nitrides, against 79 K for guessing their median. In 11 temperatures of decomposition, many only bounds and none on Cu or Ni, it was off by 264 K (51%; +264 K), or 135 K (26%; +84 K) with graphite, against 66 K. Those figures count as 650 °C the 2 that didn't grow below that, and the 7 that didn't decompose (1 with graphite).", "Against the tabulated enthalpies of 26 whole reactions of 12 precursors (halides, carbonyls and RuO₄), for each molecule of precursor, the mean absolute error was 1.57 eV (47% of the mean size) in rev-vdW-DF2, 1.59 (47%) in r²SCAN+rVV10, 1.94 (57%) in optB88-vdW and 1.76 (52%) in RPBE. Every one was too far uphill in every method, so the methods' spread doesn't show this error. VASP repeated three of them in all but RPBE, and was a further 0.05 to 0.36 eV uphill (2% to 13% of the error). In rev-vdW-DF2, 93 differences between them of over 0.3 eV (5.1 on average) were 15% off, and 95% had the right sign. So rev-vdW-DF2 missed our pass mark (0.5 eV and 15%). For 3 that burn two precursors' ligands, the mean absolute error was 5.53 eV (8.9% of the mean size) in rev-vdW-DF2, 4.46 (7.1%) in r²SCAN+rVV10, 5.67 (9.1%) in optB88-vdW and 4.88 (7.8%) in RPBE. So rev-vdW-DF2 missed our pass mark (the same).", "Against 15 barriers of small molecules on Ru, Rh, Ir and NiAl, derived from measurements (three are those of functionals that match molecular beams, one of them RPBE), the mean absolute error was 0.41 eV (46% of the mean size) in rev-vdW-DF2, 0.50 (55%) in r²SCAN+rVV10, 0.35 (39%) in optB88-vdW and 0.16 (18%) in RPBE. On average rev-vdW-DF2 put the 7 from the gas 0.56 eV (77%) too low, the 5 splittings on the surface 0.29 eV (31%) too low and the 3 recombinations 0.28 eV (22%) too high. In rev-vdW-DF2, 29 differences between them of over 0.2 eV (0.87 on average) were 58% off, and 86% had the right sign. So rev-vdW-DF2 missed our pass mark (0.2 eV and 25%, with differences under 50% off and 85% right in sign). RPBE met it. Trends between faces are barely tested. No measured case had a halogen, a precursor or a large ligand, or was on Mo or a silicide.", "Against 9 binding energies of H, O and small molecules on Ru, Rh and Ir, derived from measurements, the mean absolute error was 0.33 eV (29% of the mean size) in rev-vdW-DF2, 0.49 (43%) in r²SCAN+rVV10, 0.33 (29%) in optB88-vdW and 0.29 (25%) in RPBE. In rev-vdW-DF2, all of them were too strong. RPBE's error is mostly that of NH₃ and two alkanes, which it binds too weakly or not at all. In rev-vdW-DF2, 7 differences between them of over 0.2 eV (0.61 on average) were 25% off, and 100% had the right sign. So rev-vdW-DF2 missed our pass mark (0.2 eV and 25%, with differences under 50% off and 85% right in sign). Trends between faces are barely tested. No measured case had a halogen, a precursor or a large ligand, or was on Mo or a compound."], "this_network": {"fragments": 56, "steps": {"with a saddle": 84, "with no saddle on their lowest proposed path": 1}, "layers": 11}, "how_steps_are_given": "Each functional's list is the reaction energy and the barrier (electronic, in eV), and log10 of the rate constant per second at 200, 300 and 400 °C. All are for the bare face, and count from reactants that lie apart, so crowding changes them. A rate is the constant times each reactant's coverage, and a landing's is for one site at its dose's pressure. The bonds and the prefactor are rev-vdW-DF2's, and the prefactor goes with the electronic barrier at 300 °C. The lists of fastest steps rank only scissions, chosen transfers and desorption, and not additions or most other reverse steps, which may be faster.", "cycle": {"simulation": "rev-vdW-DF2's at 400 °C", "outcome": "no growth of Ni, with solid C favoured", "route": "A closed route for one unit of film, which doesn't run at any useful rate. It's pieced together from the commonest steps in any of that simulation's cycles, with a preference for taking up a co-reactant and for ordinary by-products.", "net": {"reaction": "Ni(acac)2(g) + CH3CH(CH3)OH(g) → Ni(s) + 2 Hacac(g) + CH3C(CH3)O(g)", "electronic energy, and free energy at 200, 300 and 400 °C with each gas at 1 bar, in eV": {"rev-vdW-DF2": [0.18, -0.92, -1.12, -1.32], "r²SCAN+rVV10": [0.49, -0.61, -0.81, -1.01], "optB88-vdW": [0.36, -0.75, -0.95, -1.14], "RPBE": [-0.04, -1.14, -1.34, -1.54]}, "agreement": "The functionals agree on the sign at 300 °C, where they differ by up to 0.53 eV, or 50% of its mean size.", "by_other_methods": {"about": "Enthalpy at 298 K, partly from measurement. The gases and the solid's free atoms are in each method, in Gaussians, with rev-vdW-DF2's vibrations. The atoms condense by their elements' measured enthalpies of sublimation (CRC Handbook, 2000), and a compound forms from its elements in rev-vdW-DF2. It has no spin–orbit coupling, whose lowering of a heavy atom would put deposition further downhill. No rate or simulation uses it. Against the tabulated enthalpies of 12 reductions of gaseous halides and oxides by H₂, the mean absolute error was 0.46 eV (20% of the mean size) in ωB97M-V, 0.55 (23%) in ωB97M(2) and 0.35 (15%) in CCSD(T). So ωB97M-V missed our pass mark (0.5 eV and 15%). On the 26 reactions by which the slabs' methods were checked, the mean absolute error was 0.72 eV (21% of the mean size) in ωB97M-V, 0.85 (25%) in ωB97M(2) and 0.32 (9.4%) in CCSD(T). On the 3 that burn ligands, the mean absolute error was 1.68 eV (2.7% of the mean size) in ωB97M-V, 1.68 (2.7%) in ωB97M(2) and 0.32 (2.1%) in CCSD(T) (on the 1 that gave a value). No scored case had Rh or Ir. The double hybrid ωB97M(2) can break down on Ni and Co complexes: it gives 4.0 eV for Ni(CO)4 → Ni + 4 CO, over twice CCSD(T)'s 1.9. No scored case had Co.", "enthalpy_at_25_°C_eV": {"CCSD(T)": 0.49, "ωB97M-V": -0.02, "ωB97M(2)": 0.7}}}, "doses": [{"dose": "Ni(acac)2", "sum": "Ni(acac)2(g) + 2 CHC* → Ni(s) + 2 Hacac(g) + 2 C2*", "steps": [{"step": "Ni(acac)2(g) → Ni(acac)2*", "rev-vdW-DF2": [-2.17, 0.0, 3.7, 3.7, 3.6], "r²SCAN+rVV10": [-2.93, 0.0, 3.7, 3.7, 3.6], "optB88-vdW": [-2.18, 0.0, 3.7, 3.7, 3.6], "RPBE": [1.53, 1.53, -20.2, -17.4, -15.4]}, {"step": "Ni(acac)2* → Ni(acac)* + acac*", "note": "Its lowest proposed path only rose, with no saddle, so the barrier is a lower bound for that path.", "rev-vdW-DF2": [0.31, 0.6, 7.4, 8.6, 9.4], "r²SCAN+rVV10": [0.21, 0.39, 9.7, 10.5, 11.1], "optB88-vdW": [0.26, 0.52, 8.3, 9.3, 10.0], "RPBE": [-0.87, 0.25, 11.2, 11.7, 12.1], "log10_prefactor": 13.9}, {"step": "Ni(acac)* → Ni* + acac*", "rev-vdW-DF2": [0.36, 0.71, 4.5, 5.6, 6.5], "r²SCAN+rVV10": [0.31, 0.67, 4.8, 6.0, 6.8], "optB88-vdW": [0.48, 0.82, 3.3, 4.7, 5.7], "RPBE": [1.34, 1.74, -6.5, -3.4, -1.2], "bonds_at_the_saddle": "Ni–O 2.44 Å", "log10_prefactor": 11.9}, {"step": "CHC* → C2* + H*", "times": "2", "rev-vdW-DF2": [0.51, 1.3, 1.0, 3.1, 4.7], "r²SCAN+rVV10": [0.42, 1.28, 1.2, 3.3, 4.8], "optB88-vdW": [0.53, 1.35, 0.4, 2.6, 4.2], "RPBE": [0.57, 1.35, 0.4, 2.7, 4.3], "bonds_at_the_saddle": "C–H 1.46 Å", "log10_prefactor": 14.5}, {"step": "acac* + H* → Hacac*", "times": "2", "rev-vdW-DF2": [0.47, 1.11, 2.2, 4.2, 5.6], "r²SCAN+rVV10": [0.71, 1.39, -0.7, 1.8, 3.6], "optB88-vdW": [0.45, 1.13, 2.0, 4.0, 5.5], "RPBE": [0.28, 1.03, 3.0, 4.9, 6.2], "bonds_at_the_saddle": "O–H 1.39 Å", "log10_prefactor": 14.0}, {"step": "Hacac* → Hacac(g)", "times": "2", "rev-vdW-DF2": [1.13, 1.13, 7.1, 9.1, 10.5], "r²SCAN+rVV10": [1.55, 1.55, 2.7, 5.5, 7.4], "optB88-vdW": [1.15, 1.15, 7.0, 9.0, 10.4], "RPBE": [-0.7, 0.0, 13.0, 13.1, 13.1], "log10_prefactor": 19.1}, {"step": "Ni* → Ni(s)", "reaction_energy_eV": {"rev-vdW-DF2": -1.17, "r²SCAN+rVV10": -1.26, "optB88-vdW": -1.11, "RPBE": -1.05}}]}, {"dose": "CH3CH(CH3)OH", "sum": "CH3CH(CH3)OH(g) + 2 C2* → CH3C(CH3)O(g) + 2 CHC*", "steps": [{"step": "CH3CH(CH3)OH(g) → CH3CH(CH3)OH*", "rev-vdW-DF2": [-0.72, 0.0, 5.0, 5.0, 4.9], "r²SCAN+rVV10": [-0.9, 0.0, 5.0, 5.0, 4.9], "optB88-vdW": [-0.81, 0.0, 5.0, 5.0, 4.9], "RPBE": [0.09, 0.09, -0.1, 0.3, 0.6]}, {"step": "CH3CH(CH3)OH* → CH3CH(CH3)O* + H*", "rev-vdW-DF2": [-0.68, 0.85, 5.9, 7.2, 8.1], "r²SCAN+rVV10": [-0.93, 0.76, 6.9, 8.0, 8.8], "optB88-vdW": [-0.66, 0.89, 5.5, 6.8, 7.8], "RPBE": [-0.32, 1.07, 3.6, 5.3, 6.5], "bonds_at_the_saddle": "O–H 1.26 Å", "log10_prefactor": 14.7}, {"step": "CH3CH(CH3)O* → CH3C(CH3)O* + H*", "rev-vdW-DF2": [0.26, 0.86, 5.7, 7.0, 7.9], "r²SCAN+rVV10": [0.39, 0.96, 4.6, 6.1, 7.2], "optB88-vdW": [0.34, 0.96, 4.7, 6.2, 7.2], "RPBE": [0.52, 1.05, 3.7, 5.3, 6.5], "bonds_at_the_saddle": "C–H 1.56 Å", "log10_prefactor": 14.6}, {"step": "CH3C(CH3)O* → CH3C(CH3)O(g)", "rev-vdW-DF2": [0.79, 0.79, 10.3, 11.7, 12.6], "r²SCAN+rVV10": [1.1, 1.1, 7.0, 9.0, 10.3], "optB88-vdW": [0.83, 0.83, 9.9, 11.3, 12.3], "RPBE": [-0.46, 0.0, 13.0, 13.1, 13.1], "log10_prefactor": 18.6}, {"step": "C2* + H* → CHC*", "times": "2", "rev-vdW-DF2": [-0.51, 0.79, 5.5, 6.9, 7.9], "r²SCAN+rVV10": [-0.42, 0.86, 4.7, 6.3, 7.4], "optB88-vdW": [-0.53, 0.82, 5.1, 6.6, 7.6], "RPBE": [-0.57, 0.78, 5.6, 7.0, 7.9], "bonds_at_the_saddle": "C–H 1.46 Å", "log10_prefactor": 13.8}]}]}, "competing_reactions": {"fastest_steps_of_each_reactant_and_ligand": {"Ni(acac)2*": [{"step": "Ni(acac)2* → Ni(CH3C(O)CHC(CH2)O)(acac)* + H*", "rev-vdW-DF2": [-0.3, 0.44, 10.3, 10.9, 11.4], "r²SCAN+rVV10": [-0.62, 0.17, 13.0, 13.1, 13.1], "optB88-vdW": [-0.28, 0.49, 9.8, 10.5, 11.0], "RPBE": [-0.27, 0.43, 10.5, 11.1, 11.5], "bonds_at_the_saddle": "C–H 1.45 Å", "log10_prefactor": 14.8}, {"step": "Ni(acac)2* → Ni(acac)* + acac*", "values": "as above"}, {"step": "Ni(acac)2* + H* → Ni(acac)* + Hacac*", "note": "Its top is the highest of several saddles.", "rev-vdW-DF2": [0.78, 1.18, 0.7, 3.1, 4.9], "r²SCAN+rVV10": [0.92, 1.28, -0.3, 2.3, 4.2], "optB88-vdW": [0.71, 1.09, 1.6, 3.9, 5.5], "RPBE": [-0.58, 0.56, 7.3, 8.6, 9.5], "bonds_at_the_saddle": "Ni–O 2.45 Å, O–H 0.99 Å", "log10_prefactor": 13.6}, {"step": "Ni(acac)2* → Ni(acac)2(g)", "rev-vdW-DF2": [2.17, 2.17, -2.7, 1.5, 4.3], "r²SCAN+rVV10": [2.93, 2.93, -10.7, -5.2, -1.3], "optB88-vdW": [2.18, 2.18, -2.7, 1.4, 4.3], "RPBE": [-1.53, 0.0, 13.0, 13.1, 13.1], "log10_prefactor": 20.6}], "CH3CH(CH3)OH*": [{"step": "CH3CH(CH3)OH* → CH3CH(CH3)OH(g)", "rev-vdW-DF2": [0.72, 0.72, 9.5, 10.7, 11.5], "r²SCAN+rVV10": [0.9, 0.9, 7.6, 9.1, 10.1], "optB88-vdW": [0.81, 0.81, 8.6, 9.9, 10.8], "RPBE": [-0.09, 0.0, 13.0, 13.1, 13.1], "log10_prefactor": 17.0}, {"step": "CH3CH(CH3)OH* → CH3CH(CH3)O* + H*", "values": "as above"}, {"step": "CH3CH(CH3)OH* → CH3C(CH3)OH* + H*", "rev-vdW-DF2": [0.13, 0.91, 5.2, 6.6, 7.6], "r²SCAN+rVV10": [0.15, 1.09, 3.4, 5.1, 6.3], "optB88-vdW": [0.2, 0.99, 4.4, 5.9, 7.0], "RPBE": [0.59, 1.13, 2.9, 4.7, 6.0], "bonds_at_the_saddle": "C–H 1.73 Å", "log10_prefactor": 14.6}], "acac*": [{"step": "acac* → CH3C(O)CHC(CH2)O* + H*", "rev-vdW-DF2": [-0.05, 0.72, 7.3, 8.4, 9.2], "r²SCAN+rVV10": [-0.11, 0.85, 5.8, 7.2, 8.2], "optB88-vdW": [0.0, 0.74, 7.0, 8.2, 9.0], "RPBE": [0.05, 0.65, 7.9, 8.9, 9.7], "bonds_at_the_saddle": "C–H 1.47 Å", "log10_prefactor": 14.7}]}, "the_precursor_alone": {"about": "One dose and purge of the precursor on the clean face at 400 °C, in rev-vdW-DF2's simulation.", "gases_given_off_less_taken_up_per_nm2": {"H2(g)": 11, "CO(g)": 6.3, "Ni(acac)2(g)": -1.6, "CH2CO(g)": 0.056}, "left_on_each_nm2": {"C2*": 4.7, "C*": 0.093}, "one_of_its_routes": "Ni(acac)2(g) → Ni(s) + 4 CO(g) + 7 H2(g) + 3 C2*", "steps": [{"step": "Ni(acac)2(g) → Ni(acac)2*", "values": "as above"}, {"step": "Ni(acac)2* → Ni(CH3C(O)CHC(CH2)O)(acac)* + H*", "values": "as above"}, {"step": "Ni(CH3C(O)CHC(CH2)O)(acac)* → Ni(acac)* + CH3C(O)CHC(CH2)O*", "rev-vdW-DF2": [0.56, 0.98, 3.1, 5.0, 6.2], "r²SCAN+rVV10": [0.72, 1.06, 2.3, 4.2, 5.6], "optB88-vdW": [0.54, 0.96, 3.4, 5.2, 6.4], "RPBE": [-0.55, 0.63, 6.8, 8.0, 8.8], "bonds_at_the_saddle": "Ni–O 2.53 Å", "log10_prefactor": 13.6}, {"step": "Ni(acac)* → Ni(CH3C(O)CHC(CH2)O)* + H*", "rev-vdW-DF2": [-0.26, 0.46, 8.8, 9.4, 9.8], "r²SCAN+rVV10": [-0.41, 0.36, 9.8, 10.2, 10.5], "optB88-vdW": [-0.16, 0.6, 7.3, 8.1, 8.7], "RPBE": [0.6, 1.32, -0.3, 1.8, 3.3], "bonds_at_the_saddle": "C–H 1.45 Å", "log10_prefactor": 13.4}, {"step": "Ni(CH3C(O)CHC(CH2)O)* → Ni* + CH3C(O)CHC(CH2)O*", "rev-vdW-DF2": [0.57, 0.85, 4.1, 5.7, 6.8], "r²SCAN+rVV10": [0.6, 0.94, 3.2, 4.9, 6.1], "optB88-vdW": [0.65, 0.84, 4.2, 5.8, 6.8], "RPBE": [0.79, 0.92, 3.3, 5.0, 6.2], "bonds_at_the_saddle": "Ni–O 2.52 Å", "log10_prefactor": 13.1}, {"step": "CH3C(O)CHC(CH2)O* → CH2C(O)CHC(CH2)O* + H*", "times": "2", "rev-vdW-DF2": [-0.03, 0.59, 7.7, 8.6, 9.2], "r²SCAN+rVV10": [-0.01, 0.77, 5.8, 7.0, 7.9], "optB88-vdW": [0.06, 0.66, 7.0, 8.0, 8.7], "RPBE": [0.25, 0.73, 6.3, 7.4, 8.2], "bonds_at_the_saddle": "C–H 1.47 Å", "log10_prefactor": 13.8}, {"step": "CH2C(O)CHC(CH2)O* → CH2C(O)CHCO* + CH2*", "times": "2", "rev-vdW-DF2": [0.37, 0.98, 4.1, 5.8, 7.0], "r²SCAN+rVV10": [0.48, 1.06, 3.2, 5.1, 6.4], "optB88-vdW": [0.49, 1.02, 3.7, 5.4, 6.7], "RPBE": [0.43, 0.96, 4.3, 5.9, 7.1], "bonds_at_the_saddle": "C–C 2.04 Å", "log10_prefactor": 14.4}, {"step": "CH2C(O)CHCO* → CH2C(CH)O* + CO*", "times": "2", "rev-vdW-DF2": [-0.39, 0.61, 7.4, 8.5, 9.2], "r²SCAN+rVV10": [-0.12, 0.84, 4.9, 6.4, 7.5], "optB88-vdW": [-0.4, 0.62, 7.3, 8.4, 9.2], "RPBE": [-0.54, 0.52, 8.3, 9.2, 9.9], "bonds_at_the_saddle": "C–C 1.86 Å", "log10_prefactor": 13.8}, {"step": "CH2C(CH)O* → CH2CO* + CH*", "times": "2", "rev-vdW-DF2": [-0.19, 0.53, 8.0, 9.0, 9.7], "r²SCAN+rVV10": [0.01, 0.6, 7.3, 8.4, 9.2], "optB88-vdW": [-0.16, 0.54, 7.9, 8.9, 9.6], "RPBE": [-0.27, 0.49, 8.5, 9.4, 10.0], "bonds_at_the_saddle": "C–C 1.92 Å", "log10_prefactor": 13.7}, {"step": "CH2CO* → CHCO* + H*", "times": "2", "rev-vdW-DF2": [-0.42, 0.43, 10.0, 10.6, 11.0], "r²SCAN+rVV10": [-0.39, 0.49, 9.4, 10.1, 10.6], "optB88-vdW": [-0.33, 0.55, 8.8, 9.6, 10.2], "RPBE": [-0.35, 0.49, 9.4, 10.0, 10.5], "bonds_at_the_saddle": "C–H 1.39 Å", "log10_prefactor": 14.4}, {"step": "CHCO* → CO* + CH*", "times": "2", "rev-vdW-DF2": [-0.83, 0.31, 10.2, 10.8, 11.2], "r²SCAN+rVV10": [-0.58, 0.49, 8.3, 9.2, 9.8], "optB88-vdW": [-0.88, 0.3, 10.3, 10.9, 11.2], "RPBE": [-0.91, 0.24, 10.9, 11.4, 11.7], "bonds_at_the_saddle": "C–C 1.80 Å", "log10_prefactor": 13.5}, {"step": "CO* → CO(g)", "times": "4", "rev-vdW-DF2": [2.01, 2.01, -4.7, -1.1, 1.4], "r²SCAN+rVV10": [2.03, 2.03, -4.9, -1.3, 1.2], "optB88-vdW": [1.93, 1.93, -3.9, -0.4, 2.0], "RPBE": [1.48, 1.48, 1.0, 3.6, 5.4], "log10_prefactor": 16.5}, {"step": "CH2* → CH* + H*", "times": "2", "rev-vdW-DF2": [-0.38, 0.29, 10.8, 11.2, 11.5], "r²SCAN+rVV10": [-0.29, 0.35, 10.0, 10.6, 11.0], "optB88-vdW": [-0.36, 0.31, 10.5, 10.9, 11.3], "RPBE": [-0.33, 0.32, 10.4, 10.9, 11.3], "bonds_at_the_saddle": "C–H 1.67 Å", "log10_prefactor": 13.7}, {"step": "2 CH* → C2H2*", "times": "3", "rev-vdW-DF2": [-0.32, 0.75, 5.0, 6.5, 7.4], "r²SCAN+rVV10": [-0.52, 0.66, 6.0, 7.3, 8.1], "optB88-vdW": [-0.28, 0.78, 4.6, 6.1, 7.2], "RPBE": [-0.31, 0.78, 4.7, 6.2, 7.2], "bonds_at_the_saddle": "C–C 1.90 Å", "log10_prefactor": 13.0}, {"step": "C2H2* → CHC* + H*", "times": "3", "rev-vdW-DF2": [0.31, 1.13, 2.9, 4.8, 6.1], "r²SCAN+rVV10": [0.29, 1.13, 2.9, 4.8, 6.2], "optB88-vdW": [0.34, 1.17, 2.4, 4.4, 5.8], "RPBE": [0.39, 1.24, 1.7, 3.9, 5.3], "bonds_at_the_saddle": "C–H 1.77 Å", "log10_prefactor": 14.7}, {"step": "CHC* → C2* + H*", "times": "3", "values": "as above"}, {"step": "2 H* → H2*, with no saddle by assumption", "times": "7", "note": "Many starts of H2* fell apart as they relaxed on the learned potential PET-MAD, so the simulation lets it split and rejoin with no saddle, beside any path that has one. DFT didn't test that.", "reaction_energy_eV": {"rev-vdW-DF2": 0.82, "r²SCAN+rVV10": 0.85, "optB88-vdW": 0.79, "RPBE": 0.76}}, {"step": "H2* → H2(g)", "times": "7", "rev-vdW-DF2": [0.26, 0.26, 11.8, 12.2, 12.4], "r²SCAN+rVV10": [0.35, 0.35, 10.9, 11.4, 11.7], "optB88-vdW": [0.2, 0.2, 12.5, 12.7, 12.9], "RPBE": [0.0, 0.0, 13.0, 13.1, 13.1], "log10_prefactor": 14.4}, {"step": "Ni* → Ni(s)", "values": "as above"}]}, "by_thermodynamics": {"about": "Each reactant's most favourable overall reaction by itself or with the film, whatever its rate, among the calculated solids and this network's gases, by rev-vdW-DF2's free energy at 300 °C.", "Ni(acac)2": {"reaction": "Ni(acac)2(g) → Ni(s) + 9/2 C(s) + 2 CO2(g) + 7/2 CH4(g)", "electronic energy, and free energy at 200, 300 and 400 °C with each gas at 1 bar, in eV": {"rev-vdW-DF2": [-2.75, -5.83, -6.41, -6.97], "r²SCAN+rVV10": [-2.54, -5.63, -6.2, -6.77], "optB88-vdW": [-2.71, -5.79, -6.37, -6.93], "RPBE": [-3.05, -6.14, -6.71, -7.27]}, "agreement": "The functionals agree on the sign at 300 °C, where they differ by up to 0.51 eV, or 8% of its mean size."}, "CH3CH(CH3)OH": {"reaction": "CH3CH(CH3)OH(g) → 1/2 C(s) + 1/2 CO2(g) + 2 CH4(g)", "electronic energy, and free energy at 200, 300 and 400 °C with each gas at 1 bar, in eV": {"rev-vdW-DF2": [-0.65, -1.7, -1.89, -2.07], "r²SCAN+rVV10": [-0.63, -1.68, -1.87, -2.05], "optB88-vdW": [-0.7, -1.75, -1.94, -2.12], "RPBE": [-0.94, -1.99, -2.18, -2.36]}, "agreement": "The functionals agree on the sign at 300 °C, where they differ by up to 0.31 eV, or 16% of its mean size."}}, "decomposition_in_the_gas": {"method": "Single points in Gaussian bases in our DFT code, on PBE0-D3(BJ) structures, for the single steps that a search with the learned potential OrbMol-v2 found likeliest. Saddles have transition-state theory's rates, and bonds that break without one a ceiling, from rejoining at every collision. The rates are for 10 Pa of the vapour in 100 Pa of N2, and are forward ones alone, so less is lost where the products rejoin. Surfaces, chains and routes of several steps aren't counted, and can be far faster. Against 5 measured rates of silanes' and aluminium alkyls' eliminations at high pressure, the rates were off by a mean factor of 18.1 in ωB97M-V, 19.8 in PBE0-D3(BJ) and 86.0 in r²SCAN-D4. As free-energy barriers, in ωB97M-V, 8 differences between them of over 0.2 eV (0.68 on average) were 29% off, and 100% had the right sign. So ωB97M-V missed our pass mark (tenfold, with differences under 50% off and 85% right in sign). No transition metal's rate was checked, nor the slowing at low pressure. These rates aren't in the simulation.", "Ni(acac)2": {"fastest_at_400_°C": "Ni(acac)2 → Ni(acac)(CH3) + CH3C(O)CHCO", "doubts": ["Some of these results are doubtful; see the notes after them."], "log10 of a ceiling on the calculated channels' forward rate per second at 200, 300 and 400 °C": {"ωB97M-V": [-10.2, -6.0, -3.0], "PBE0-D3(BJ)": [-9.4, -5.3, -2.4], "r²SCAN-D4": [-10.0, -4.3, -0.3], "ωB97M(2)": [-12.4, -6.2, -1.9], "CCSD(T)": [-10.5, -4.7, -0.6]}, "notes_on_the_results": {"doubts": ["The fastest channel, Ni(acac)2 → Ni(acac)(CH3) + CH3C(O)CHCO, needs a change of spin, so its real rate may be lower by many powers of ten.", "ωB97M-V's barrier of Ni(acac)2 → Ni(acac)(CH3) + CH3C(O)CHCO is 31 kJ/mol above CCSD(T)'s 192 (both electronic), so the main value is unsure."]}}, "CH3CH(CH3)OH": {"fastest_at_400_°C": "CH3CH(CH3)OH → CH3CHCH2 + H2O", "log10 of the calculated channels' forward rate per second at 200, 300 and 400 °C": {"ωB97M-V": [-16.1, -10.9, -7.3], "PBE0-D3(BJ)": [-15.7, -10.5, -6.9], "r²SCAN-D4": [-14.0, -9.2, -5.6], "ωB97M(2)": [-16.6, -11.3, -7.6], "CCSD(T)": [-16.9, -11.6, -7.8]}}}}, "simulated_growth": {"about": "Simulated every 25 °C. Growth is the metal's atoms a nm² in the last cycle, and counts from 0.15. It's unlimited, as in chemical vapour deposition, if it's over 30 or if a dose of the precursor by itself still deposits over a quarter as much after 200 to 1,900 s of it, on the shared steps, which lack any traps or routes that this cycle's add. That deposit may then still be changing, by tenfold or more. What one reactant deposits otherwise is named at about that share, and etching is a net loss of the metal. Such rates assume an endless supply of gas. Self-limited growth needn't be saturated, since the cycle may clear the residues that stop a reactant by itself. A window is where growth is self-limited, the metal's share of the deposit is within 9 at.% of the film's, the precursor doesn't go on depositing with its residues, and no foreign solid is named. One is named only if it's favoured at the end of every dose (in unlimited growth, of the precursor's), among the elements and the incomplete set of compounds, nearly all binary, that were calculated. The face also has to hold over one atom a nm² of each of its foreign elements, even if only in whole ligands, so a solid may be favoured within a window too. Of several, the one that gains most for each of its atoms is named, though another may be more stable. All four functionals put every checked deposition from a halide, a carbonyl or RuO4 too far uphill, by about half of its enthalpy's mean size, so a lack of growth, or etching, may be false even where they agree.", "doubt": "With no Hubbard U, rev-vdW-DF2 forms NiO from its elements with a static energy of -1.50 eV, 40% less in size than r²SCAN+rVV10's -2.51, so it may miss an oxide. The precursor's carbon has no sink in the model's main runs, so any that stays shuts the face, and limits the growth by assumption. A lack of deposition by the precursor alone, or a window's upper end, is therefore no sign that it's stable. In the other limit, if its carbon can also become graphite with no barrier, which may be too easy, the precursor alone first goes on depositing at 225 °C in rev-vdW-DF2. Only bare C atoms and chains become graphite, so any other fragments can jam the face, and delay that by over 100 K.", "rev-vdW-DF2": {"outcomes": {"50 to 650 °C": "no growth of Ni, with solid C favoured"}, "°C": [100, 150, 200, 250, 300, 350, 400], "Ni in a cycle": [0, 0, 0, 0, 0, 0, 0], "Ni from the precursor alone, with no sink for its carbon": [0, 0, 0, 0, 0, 0, 0], "Ni from the precursor alone, if its residues can form solids, and its carbon graphite, with no barrier": [0, 0, 0.069, 2.1, 30, 280, 1900], "C left in broken ligands by its first dose": [9.5, 9.5, 9.4, 9.0, 9.5, 9.5, 9.5], "at_400_°C_where_the_cycles_give_no_growth": {"left_on_each_nm2": {"C2*": 4.7, "C*": 0.093}, "most_limiting_step": "C2H2* → C2H2(g), in the dose and purge of CH3CH(CH3)OH. Its barrier on the bare face is 2.83 eV. Made ten times faster both ways, it raises the growth a few cycles later from 0.00037 to 0.0026, the most of 25 tried that pile up no residue. Over the last 20 of 200 more cycles the mean growth is 0.0028 with that haste, and 0.00037 without."}}, "r²SCAN+rVV10": {"outcomes": {"50 to 650 °C": "no growth of Ni, with solid C favoured"}, "°C": [100, 150, 200, 250, 300, 350, 400], "Ni in a cycle": [0, 0, 0, 0, 0, 0, 0], "Ni from the precursor alone, with no sink for its carbon": [0, 0, 0, 0, 0, 0, 0], "Ni from the precursor alone, if its residues can form solids, and its carbon graphite, with no barrier": [0, 0.014, 0.41, 8.4, 110, 990, 6300], "C left in broken ligands by its first dose": [8.1, 9.5, 9.5, 9.5, 9.5, 9.5, 9.5], "at_400_°C_where_the_cycles_give_no_growth": {"left_on_each_nm2": {"C2*": 4.7}, "most_limiting_step": "C2H2* → C2H2(g), in the dose and purge of CH3CH(CH3)OH. Its barrier on the bare face is 2.99 eV. Made ten times faster both ways, it raises the growth a few cycles later from 0.00074 to 0.0054, the most of 21 tried that pile up no residue. Over the last 20 of 200 more cycles the mean growth is 0.0054 with that haste, and 0.00074 without."}}, "optB88-vdW": {"outcomes": {"50 to 575 °C": "no growth of Ni, with solid C favoured", "600 to 650 °C": "self-limited growth, with solid C favoured"}, "°C": [100, 150, 200, 250, 300, 350, 400], "Ni in a cycle": [0, 0, 0, 0, 0, 0, 0], "Ni from the precursor alone, with no sink for its carbon": [0, 0, 0, 0, 0, 0, 0], "Ni from the precursor alone, if its residues can form solids, and its carbon graphite, with no barrier": [0, 0.018, 0.35, 8.0, 100, 850, 5300], "C left in broken ligands by its first dose": [9.7, 9.5, 9.4, 9.4, 9.5, 9.5, 9.5], "at_400_°C_where_the_cycles_give_no_growth": {"left_on_each_nm2": {"C2*": 4.7, "C*": 0.14}, "most_limiting_step": "C2H2* → C2H2(g), in the dose and purge of CH3CH(CH3)OH. Its barrier on the bare face is 2.65 eV. Made ten times faster both ways, it raises the growth a few cycles later from 0.0046 to 0.054, the most of 28 tried that pile up no residue. Over the last 20 of 200 more cycles the mean growth is 0.054 with that haste, and 0.0046 without."}}, "RPBE": {"outcomes": {"50 to 650 °C": "no growth of Ni"}, "°C": [100, 150, 200, 250, 300, 350, 400], "Ni in a cycle": [0, 0, 0, 0, 0, 0, 0], "Ni from the precursor alone, with no sink for its carbon": [0, 0, 0, 0, 0, 0, 0], "Ni from the precursor alone, if its residues can form solids, and its carbon graphite, with no barrier": [0, 0, 0, 0, 0, 0, 0], "C left in broken ligands by its first dose": [0, 0, 0, 0, 0, 0, 0], "at_400_°C_where_the_cycles_give_no_growth": {"left_on_each_nm2": {}}}, "rev-vdW-DF2, if every adsorbate crowds every other": {"50 to 650 °C": "no growth of Ni, with solid C favoured"}}, "one_simulated_cycle": {"about": "Cycle 17 of rev-vdW-DF2's simulation at 400 °C, on each nm². Only the largest amounts are given.", "doses": [{"dose": "Ni(acac)2", "gases_given_off_less_taken_up": {}, "left_after_its_purge": {"C2*": 4.7, "C*": 0.093}}, {"dose": "CH3CH(CH3)OH", "gases_given_off_less_taken_up": {"CH3CH(CH3)OH(g)": -0.025, "H2(g)": 0.023, "CH3C(CH3)O(g)": 0.022}, "left_after_its_purge": {"C2*": 4.7, "C*": 0.093}}]}, "simulated_window_up_to_400_°C": {"rev-vdW-DF2": "none", "r²SCAN+rVV10": "none", "optB88-vdW": "none", "RPBE": "none", "agreement": "No functional has one.", "rev-vdW-DF2, if every adsorbate crowds every other": "none"}}